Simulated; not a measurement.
{"property": "binding energies and charge levels of a defect pair", "host": "bulk 2H-MoS₂", "formula": "MoS2", "space_group": "P6_3/mmc", "defect": "F on a site of S next to O on a site of S", "symbol": "F_S–O_S", "method": "The defects' values and the gaps are calculated by DFT, and not measured. The main ones are the hybrid HSE06's, with r²SCAN's beside them where those were obtained. The program is the DFT code, a plane-wave PAW code, at 420 eV, with one mean-value k-point in each supercell. In every functional the cell is held at the measured lattice, and the host's sites and the distances between them are r²SCAN's. At each charge r²SCAN relaxed many starts in the small cell (sites, bonds made or broken, spins and random moves), and the best of those in the main cell. HSE06 then relaxed the best few at the charges that might be stable, with further starts where a carrier might settle on one atom. Charged cells have Kumagai and Oba's correction (Phys. Rev. B 89, 195205), by our own code, with the static permittivity. Band edges are the perfect crystal's in the same functional, a hybrid's from a coarse mesh plus r²SCAN's change to a fine one, and they aren't shifted to the measured gap. As a check of the size, r²SCAN's lowest structures were relaxed again in the large cell. There is no spin–orbit coupling, dispersion term or vibrational energy. Each run's spin is collinear and fixed. Open shells with no net spin were tried only on dangling bonds in a covalent crystal, or where some moments had turned over by themselves. Holes on separate anions were mostly tried only with parallel spins, so their net spin is undecided.", "known_error": "Against 60 measured levels of pairs, most of them in Si and none a deep one in an oxide, this method's HSE06 missed by 0.09 eV on average and by at most 0.42, so close levels or spins may be in the wrong order, and 14 of the 60 came out metastable or at or beyond a band's edge. Against 18 measured binding energies HSE06 missed by 0.21 eV on average and by at most 0.74, nearly always binding too strongly. Other functionals' values weren't checked against measurements. Levels in wide-gap oxides and nitrides are probably less sure, since they move with the share of exact exchange. The large cell moved about 95% of r²SCAN's levels and bindings by 0.09 eV or less, though it tends to move a layered host's further. Searching 61 defects again, with three times the random moves, found a lower state in HSE06 for 5 of them, by 0.2 to 0.5 eV, and at 7 of 183 stable charges.", "definitions": "The two parts are nearest neighbours of their kinds of site, and an interstitial lies beside its partner or on an atom beside it. A binding energy is the separate parts' energy less the pair's, so it's positive where they attract. At a fixed charge the parts share it in the cheapest way that their counted states allow, which may leave a hole (h⁺) or an electron (e⁻) to the crystal. At a given Fermi level each has its own stable charge, and electrons come and go at that level. A neutral defect is the lowest of its neutral state and its charged ones with their carriers given to the crystal, at the band's edge or self-trapped. Each charge has the lowest sites, shape and spin that were found for it, so a level may join states on unlike sites. Levels are thermodynamic. Stable charges, structures and unlabelled values are HSE06's. A level at or just beyond an edge is of a localised state, and may lie inside the real gap, above all where HSE06's is too narrow. Another functional's values are for the same charges, from its own valence band, and may lie outside its own gap. They're left out where no such state was obtained in it, or its lowest isn't counted. A state isn't counted if a carrier has over 30% of its weight spread on the far half of the atoms, so shallow, hydrogen-like levels are missing, and such a donor or acceptor shows as charged across the gap. Nor is one in which the host breaks down at an extreme charge, by joining its anions with more holes than the parts bring or by further atoms leaving their sites, though most that have a milder charge's shape do count, as do most pairs with v_O at +2. Such states weren't searched in full. A state's energy is its cell's less the perfect cell's, with its electrons exchanged at the valence band's top and no reservoir for its atoms. Its nearest atoms are in Å from its middle. An atom's moment is the spin in its share of the cell, which can be a neighbour's dangling bond's. A small v is a vacancy.", "notes_with_values_in_HSE06_unless_they_name_another_method": [], "band_gap_eV": {"HSE06": 1.44, "r2SCAN": 1.0}, "binding_energies": {"at_fixed_charge": [{"reaction": "F_S(+1) + O_S(0) → F_S–O_S(+1)", "binding_eV": {"HSE06": 0.31, "r2SCAN": 0.29, "r2SCAN_in_the_large_cell": 0.31}}, {"reaction": "F_S(0) + O_S(0) → F_S–O_S(0)", "binding_eV": {"HSE06": 0.32, "r2SCAN": 0.29, "r2SCAN_in_the_large_cell": 0.3}}, {"reaction": "F_S(-1) + O_S(0) → F_S–O_S(-1)", "binding_eV": {"HSE06": 0.28, "r2SCAN": 0.23, "r2SCAN_in_the_large_cell": 0.23}}], "by_fermi_level_in_HSE06": [{"fermi_level": "the valence band's top", "reaction": "F_S(+1) + O_S(0) → F_S–O_S(+1)", "binding_eV": {"HSE06": 0.31}}, {"fermi_level": "mid-gap", "reaction": "F_S(0) + O_S(0) → F_S–O_S(0)", "binding_eV": {"HSE06": 0.32}}, {"fermi_level": "the conduction band's bottom", "reaction": "F_S(-1) + O_S(0) → F_S–O_S(-1)", "binding_eV": {"HSE06": 0.28}}], "between_neutral_defects_in_HSE06": {"binding_eV": {"HSE06": 0.32}, "with_their_carriers_in_the_crystal": []}, "further_apart_in_r2SCAN": {"charge": 1, "about": "Some pairings beyond nearest neighbours, on the nearest pair's kinds of site, each relaxed once at its spin, with no search. A negative energy means that it's bound more strongly.", "pairings": [{"sites_apart_Å": 4.44, "energy_above_the_nearest_pair_eV": {"r2SCAN": 0.38}}, {"sites_apart_Å": 4.44, "energy_above_the_nearest_pair_eV": {"r2SCAN": 0.39}}, {"sites_apart_Å": 4.77, "energy_above_the_nearest_pair_eV": {"r2SCAN": 0.28}}, {"sites_apart_Å": 4.77, "energy_above_the_nearest_pair_eV": {"r2SCAN": 0.29}}]}}, "stable_charges_in_HSE06": [1, 0, -1], "charge_transition_levels": [{"transition": "(+1/0)", "above_valence_band_eV": {"HSE06": 0.55, "r2SCAN": 0.43, "r2SCAN_in_the_large_cell": 0.48}, "below_conduction_band_in_HSE06_eV": 0.89}, {"transition": "(0/-1)", "above_valence_band_eV": {"HSE06": 1.41, "r2SCAN": 1.12, "r2SCAN_in_the_large_cell": 1.11}, "below_conduction_band_in_HSE06_eV": 0.03}], "parts_alone": {"F_S": {"stable_charges_in_HSE06": [1, 0, -1], "charge_transition_levels": [{"transition": "(+1/0)", "above_valence_band_eV": {"HSE06": 0.56, "r2SCAN": 0.44, "r2SCAN_in_the_large_cell": 0.47}, "below_conduction_band_in_HSE06_eV": 0.88}, {"transition": "(0/-1)", "above_valence_band_eV": {"HSE06": 1.36, "r2SCAN": 1.05, "r2SCAN_in_the_large_cell": 1.04}, "below_conduction_band_in_HSE06_eV": 0.07}]}, "O_S": {"stable_charges_in_HSE06": [0], "charge_transition_levels": []}}, "states": [{"method": "HSE06", "charge": 1, "stable_for_fermi_levels_eV": [0.0, 0.55], "net_spin_μB": 0, "structure": "One F lies on a 3-fold site of S, with 3 Mo at 2.20 Å and 1 O at 2.34 Å. One O lies 0.56 Å from a 3-fold site of S, with 3 Mo at 2.03 Å and 1 F at 2.34 Å. Those two atoms are 2.34 Å apart.", "energy_eV": {"HSE06": 432.908}, "of_which_Kumagai_Oba_correction_eV": 0.032, "nearest_atoms": ["F 0.00 0.00 -1.17", "O 0.00 0.00 1.17", "Mo 0.00 -1.75 0.16", "Mo 1.52 0.88 0.16", "Mo -1.52 0.88 0.16", "S 1.58 2.70 -1.36", "S -1.58 2.70 -1.36", "S 1.55 -2.72 -1.36", "S -1.55 -2.72 -1.36", "S -3.13 0.02 -1.36", "S 3.13 0.02 -1.36", "S 1.58 2.67 1.71", "S 1.53 -2.70 1.71", "S -1.58 2.67 1.71", "S -1.53 -2.70 1.71", "S 3.11 0.03 1.71", "S -3.11 0.03 1.71"], "next_state_found": {"method": "HSE06", "higher_by_eV": {"HSE06": 0.29}, "net_spin_μB": 0, "structure": "One F lies 0.35 Å from a 3-fold site of S, with 3 Mo at 2.18 to 2.23 Å and 1 S at 2.77 Å. One O lies 0.53 Å from a 3-fold site of S, with 3 Mo at 2.02 to 2.06 Å. Those two atoms are 3.09 Å apart."}}, {"method": "HSE06", "charge": 0, "stable_for_fermi_levels_eV": [0.55, 1.41], "net_spin_μB": 1, "structure": "One F lies 0.31 Å from a 3-fold site of S, with 3 Mo at 2.13 to 2.62 Å and 1 O at 2.43 Å. One O lies 0.59 Å from a 3-fold site of S, with 3 Mo at 2.01 to 2.04 Å and 1 F at 2.43 Å. Those two atoms are 2.43 Å apart. Its largest moments, in μB, are 0.76 on Mo.", "energy_eV": {"HSE06": 433.459}, "of_which_Kumagai_Oba_correction_eV": 0, "nearest_atoms": ["F -0.14 -0.08 -1.21", "O 0.14 0.08 1.21", "Mo 1.70 0.98 0.34", "Mo 0.10 -1.68 0.18", "Mo -1.41 0.93 0.18", "S -1.46 -2.67 -1.31", "S -3.05 0.08 -1.31", "S 1.63 -2.63 1.75", "S -1.46 2.73 1.75", "S 1.67 -2.65 -1.31", "S -1.46 2.77 -1.31", "S -2.98 0.09 1.76", "S -1.42 -2.63 1.76", "S 1.68 2.81 1.83", "S 3.28 0.05 1.83"], "next_state_found": {"method": "HSE06", "higher_by_eV": {"HSE06": 0.22}, "net_spin_μB": 1, "structure": "One F lies 0.47 Å from a 3-fold site of S, with 3 Mo at 2.12 to 2.74 Å. One O lies 0.51 Å from a 3-fold site of S, with 3 Mo at 2.03 to 2.06 Å. Those two atoms are 2.80 Å apart. Its largest moments, in μB, are 0.82 on Mo."}}, {"method": "HSE06", "charge": -1, "stable_for_fermi_levels_eV": [1.41, 1.44], "net_spin_μB": 0, "structure": "One F lies 0.44 Å from a 3-fold site of S, with 2 Mo at 2.12 Å and 1 O at 2.53 Å. One O lies 0.58 Å from a 3-fold site of S, with 3 Mo at 1.97 to 2.06 Å and 1 F at 2.53 Å. Those two atoms are 2.53 Å apart.", "energy_eV": {"HSE06": 434.864}, "of_which_Kumagai_Oba_correction_eV": 0.258, "nearest_atoms": ["F 0.21 -0.12 -1.24", "O -0.21 0.12 1.24", "Mo -1.76 1.03 0.42", "Mo 1.36 0.94 0.19", "Mo -0.13 -1.65 0.19", "S 1.42 -2.66 -1.29", "S 3.02 0.10 -1.29", "S 1.40 2.75 1.76", "S -1.68 -2.59 1.76", "S -1.74 -2.60 -1.29", "S 1.38 2.81 -1.29", "S 2.92 0.11 1.78", "S 1.37 -2.59 1.78", "S -3.35 0.07 1.87", "S -1.73 2.88 1.87"], "next_state_found": {"method": "HSE06", "higher_by_eV": {"HSE06": 0.1}, "net_spin_μB": 0, "structure": "One O lies 0.50 Å from a 3-fold site of S, with 3 Mo at 2.04 to 2.05 Å. One F lies 0.62 Å from a 3-fold site of S, with 2 Mo at 2.09 to 2.16 Å and 1 O at 2.65 Å. Those two atoms are 2.65 Å apart."}}], "search": {"charges_tried": [-3, -2, -1, 0, 1, 2, 3], "r2SCAN_relaxations_in_the_small_cell": 296, "r2SCAN_relaxations_in_the_main_cell": 31, "HSE06_relaxations": 9}, "host_crystal": {"lattice": "measured (Physical Review B 65, 0921051, 2002), with the atoms relaxed in r²SCAN", "primitive_cell_Å": ["3.1690 0.0000 0.0000", "-1.5845 2.7444 0.0000", "0.0000 0.0000 12.3240"], "atoms_Å": ["Mo 0.0000 1.8296 3.0810", "Mo 1.5845 0.9148 9.2430", "S 0.0000 1.8296 7.6898", "S 1.5845 0.9148 4.6342", "S 1.5845 0.9148 1.5278", "S 0.0000 1.8296 10.7962"], "static_permittivity_in_r2SCAN_xx_yy_zz": [14.9, 14.9, 6.0], "supercells": {"small": {"atoms": 72, "nearest_image_Å": 11}, "main": {"atoms": 120, "nearest_image_Å": 12.7, "matrix": [[4, 0, 0], [0, -1, -1], [3, 5, 0]], "k_point": [0.23, 0.27, 0.25]}, "large": {"atoms": 240, "nearest_image_Å": 17.6}}}, "run_times": ["search of many r²SCAN relaxations, four at a time, in the small cell, 10 runs (72 atoms): 755 to 1,644 s each on 16 vCPUs (AMD EPYC).", "r²SCAN relaxation, in the main cell, 38 runs: 44 to 262 s each on 8 vCPUs (AMD EPYC, Intel Xeon).", "HSE06 band edges, in the primitive cell (6 atoms): 14 s on 32 vCPUs (AMD EPYC).", "r²SCAN band edges, in the primitive cell, 2 runs (6 atoms): 10 s each on 32 vCPUs (AMD EPYC).", "HSE06 relaxation, in the main cell, 10 runs: 6 to 11 s each on one H100.", "r²SCAN relaxation, in the large cell: 50 s on 32 vCPUs (AMD EPYC).", "r²SCAN relaxation, in the large cell, 3 runs: 5 to 9 s each on one H100."]}